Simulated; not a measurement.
{"series": "A molecule breaks one of a surface atom's bonds (the etchant: HCl; the proton's relay: none; the surface: α-cristobalite SiO₂(101) with 4.9 single silanols per nm²; the site: 1; the atom's end groups at first: F; the kind of bond: one to the solid; the earlier steps' gas: HF)", "what_changes": "the number of earlier steps on that atom", "about": "These values are gathered from the members' own records, and the series may have further members that aren't given here. A pair of members is compared in the methods that have both. The methods disagree on it if two put it in opposite orders, each by more than any stated margin, and it's otherwise too close to tell if one is within that margin. Signs are counted likewise. A percentage is null where the mean size is within the margin. Agreement between methods doesn't show that they're right.", "quantities": [{"quantity": "the barrier from the lowest earlier minimum on the surface to the saddle, in eV", "methods_and_checks": ["Plane-wave PAW DFT on slabs in the DFT code, with no zero-point terms. A learned potential proposed the structures, r²SCAN+rVV10 converged them, and any other method is a single point on those. Where 17 saddles from the same search were set against experiments, mostly for small molecules on silicon and metals, r²SCAN+rVV10's energy from the gas was off by 0.38 eV on average (70% of their mean size), and too low in 16. Against seven measured activation energies of eliminations from silanes, halodisilanes and germanes in the gas, r²SCAN+rVV10 with zero-point terms was off by 0.18 eV on average (8%), and missed our mark on the changes between like reactions (0.28 eV off, or about 100% of their mean size). On those molecules ωB97M-V (7%) and CCSD(T) (5%) met our marks. The highest step of one atom's removal didn't predict the measured activation energies of eight whole etches of Si and SiO₂, and missed our mark. Three of those, all by halogens or their atoms, had a stage for which no path to a stable product was found, and the other five were off by 0.8 eV on average (about 80%). RPBE has no dispersion term, so can put a state that dispersion binds, as it does a large adsorbed molecule, far too high. The methods' agreement is therefore also counted without it. A value “on a cluster” is a hybrid's on the slab, corrected to the named method on a cluster that is cut from it, and so isn't independent of that hybrid's."], "members": [{"member": "0, (*O)₃SiF, bond to *O (a back bond)", "r²SCAN+rVV10": 1.57, "CCSD(T) on a cluster": 1.74, "HSE06-D3(BJ)": 1.58, "rev-vdW-DF2": 1.55, "RPBE": 1.62, "ωB97M-V": 1.6}, {"member": "1, (*O)₂SiF₂, bond to *O (a back bond)", "r²SCAN+rVV10": 1.61, "CCSD(T) on a cluster": 1.84, "HSE06-D3(BJ)": 1.65, "rev-vdW-DF2": 1.59, "RPBE": 1.66, "ωB97M-V": 1.71}, {"member": "2, (*O)SiF₃, bond to *O (a back bond)", "r²SCAN+rVV10": 1.34, "CCSD(T) on a cluster": 1.54, "HSE06-D3(BJ)": 1.48, "rev-vdW-DF2": 1.36, "RPBE": 1.69, "ωB97M-V": 1.42}], "agreement": {"margin": 0.03, "all methods but CCSD(T) on a cluster and RPBE": {"on_each_member's_sign": {"agree": 3, "disagree": 0}, "on_each_pair's_order": {"agree": 3, "disagree": 0}}, "all methods": {"on_each_member's_sign": {"agree": 3, "disagree": 0}, "on_each_pair's_order": {"agree": 1, "disagree": 1, "too_close_to_tell": 1}}, "HSE06-D3(BJ) against r²SCAN+rVV10": {"on_each_member's_sign": {"agree": 3, "disagree": 0}, "on_each_pair's_order": {"agree": 3, "disagree": 0}, "mean_difference": 0.0633, "mean_absolute_difference_as_percent_of_the_mean_size": 4.2, "mean_absolute_difference_in_changes_between_members_as_percent_of_their_mean_size": 48.1}, "rev-vdW-DF2 against r²SCAN+rVV10": {"on_each_member's_sign": {"agree": 3, "disagree": 0}, "on_each_pair's_order": {"agree": 3, "disagree": 0}, "mean_difference": -0.00667, "mean_absolute_difference_as_percent_of_the_mean_size": 1.3, "mean_absolute_difference_in_changes_between_members_as_percent_of_their_mean_size": 14.8}, "ωB97M-V against r²SCAN+rVV10": {"on_each_member's_sign": {"agree": 3, "disagree": 0}, "on_each_pair's_order": {"agree": 3, "disagree": 0}, "mean_difference": 0.07, "mean_absolute_difference_as_percent_of_the_mean_size": 4.6, "mean_absolute_difference_in_changes_between_members_as_percent_of_their_mean_size": 25.9}, "CCSD(T) on a cluster against r²SCAN+rVV10": {"on_each_member's_sign": {"agree": 3, "disagree": 0}, "on_each_pair's_order": {"agree": 3, "disagree": 0}, "mean_difference": 0.2, "mean_absolute_difference_as_percent_of_the_mean_size": 13.3, "mean_absolute_difference_in_changes_between_members_as_percent_of_their_mean_size": 22.2}, "RPBE against r²SCAN+rVV10": {"on_each_member's_sign": {"agree": 3, "disagree": 0}, "on_each_pair's_order": {"agree": 1, "disagree": 1, "too_close_to_tell": 1}, "mean_difference": 0.15, "mean_absolute_difference_as_percent_of_the_mean_size": 10.0, "mean_absolute_difference_in_changes_between_members_as_percent_of_their_mean_size": 111.1}}}, {"quantity": "the largest rise on the whole way from the reactants to the products, any desorption included, in eV", "methods_and_checks": ["Plane-wave PAW DFT on slabs in the DFT code, with no zero-point terms. A learned potential proposed the structures, r²SCAN+rVV10 converged them, and any other method is a single point on those. Where 17 saddles from the same search were set against experiments, mostly for small molecules on silicon and metals, r²SCAN+rVV10's energy from the gas was off by 0.38 eV on average (70% of their mean size), and too low in 16. Against seven measured activation energies of eliminations from silanes, halodisilanes and germanes in the gas, r²SCAN+rVV10 with zero-point terms was off by 0.18 eV on average (8%), and missed our mark on the changes between like reactions (0.28 eV off, or about 100% of their mean size). On those molecules ωB97M-V (7%) and CCSD(T) (5%) met our marks. The highest step of one atom's removal didn't predict the measured activation energies of eight whole etches of Si and SiO₂, and missed our mark. Three of those, all by halogens or their atoms, had a stage for which no path to a stable product was found, and the other five were off by 0.8 eV on average (about 80%). RPBE has no dispersion term, so can put a state that dispersion binds, as it does a large adsorbed molecule, far too high. The methods' agreement is therefore also counted without it. A value “on a cluster” is a hybrid's on the slab, corrected to the named method on a cluster that is cut from it, and so isn't independent of that hybrid's."], "members": [{"member": "0, (*O)₃SiF, bond to *O (a back bond)", "r²SCAN+rVV10": 1.57, "CCSD(T) on a cluster": 1.74, "HSE06-D3(BJ)": 1.58, "rev-vdW-DF2": 1.55, "RPBE": 1.62, "ωB97M-V": 1.6}, {"member": "1, (*O)₂SiF₂, bond to *O (a back bond)", "r²SCAN+rVV10": 1.61, "CCSD(T) on a cluster": 1.84, "HSE06-D3(BJ)": 1.65, "rev-vdW-DF2": 1.59, "RPBE": 1.66, "ωB97M-V": 1.71}, {"member": "2, (*O)SiF₃, bond to *O (a back bond)", "r²SCAN+rVV10": 1.34, "CCSD(T) on a cluster": 1.54, "HSE06-D3(BJ)": 1.48, "rev-vdW-DF2": 1.36, "RPBE": 1.69, "ωB97M-V": 1.42}], "agreement": {"margin": 0.03, "all methods but CCSD(T) on a cluster and RPBE": {"on_each_member's_sign": {"agree": 3, "disagree": 0}, "on_each_pair's_order": {"agree": 3, "disagree": 0}}, "all methods": {"on_each_member's_sign": {"agree": 3, "disagree": 0}, "on_each_pair's_order": {"agree": 1, "disagree": 1, "too_close_to_tell": 1}}, "HSE06-D3(BJ) against r²SCAN+rVV10": {"on_each_member's_sign": {"agree": 3, "disagree": 0}, "on_each_pair's_order": {"agree": 3, "disagree": 0}, "mean_difference": 0.0633, "mean_absolute_difference_as_percent_of_the_mean_size": 4.2, "mean_absolute_difference_in_changes_between_members_as_percent_of_their_mean_size": 48.1}, "rev-vdW-DF2 against r²SCAN+rVV10": {"on_each_member's_sign": {"agree": 3, "disagree": 0}, "on_each_pair's_order": {"agree": 3, "disagree": 0}, "mean_difference": -0.00667, "mean_absolute_difference_as_percent_of_the_mean_size": 1.3, "mean_absolute_difference_in_changes_between_members_as_percent_of_their_mean_size": 14.8}, "ωB97M-V against r²SCAN+rVV10": {"on_each_member's_sign": {"agree": 3, "disagree": 0}, "on_each_pair's_order": {"agree": 3, "disagree": 0}, "mean_difference": 0.07, "mean_absolute_difference_as_percent_of_the_mean_size": 4.6, "mean_absolute_difference_in_changes_between_members_as_percent_of_their_mean_size": 25.9}, "CCSD(T) on a cluster against r²SCAN+rVV10": {"on_each_member's_sign": {"agree": 3, "disagree": 0}, "on_each_pair's_order": {"agree": 3, "disagree": 0}, "mean_difference": 0.2, "mean_absolute_difference_as_percent_of_the_mean_size": 13.3, "mean_absolute_difference_in_changes_between_members_as_percent_of_their_mean_size": 22.2}, "RPBE against r²SCAN+rVV10": {"on_each_member's_sign": {"agree": 3, "disagree": 0}, "on_each_pair's_order": {"agree": 1, "disagree": 1, "too_close_to_tell": 1}, "mean_difference": 0.15, "mean_absolute_difference_as_percent_of_the_mean_size": 10.0, "mean_absolute_difference_in_changes_between_members_as_percent_of_their_mean_size": 111.1}}}, {"quantity": "the saddle's energy from the gas, in eV", "methods_and_checks": ["Plane-wave PAW DFT on slabs in the DFT code, with no zero-point terms. A learned potential proposed the structures, r²SCAN+rVV10 converged them, and any other method is a single point on those. Where 17 saddles from the same search were set against experiments, mostly for small molecules on silicon and metals, r²SCAN+rVV10's energy from the gas was off by 0.38 eV on average (70% of their mean size), and too low in 16. Against seven measured activation energies of eliminations from silanes, halodisilanes and germanes in the gas, r²SCAN+rVV10 with zero-point terms was off by 0.18 eV on average (8%), and missed our mark on the changes between like reactions (0.28 eV off, or about 100% of their mean size). On those molecules ωB97M-V (7%) and CCSD(T) (5%) met our marks. The highest step of one atom's removal didn't predict the measured activation energies of eight whole etches of Si and SiO₂, and missed our mark. Three of those, all by halogens or their atoms, had a stage for which no path to a stable product was found, and the other five were off by 0.8 eV on average (about 80%). RPBE has no dispersion term, so can put a state that dispersion binds, as it does a large adsorbed molecule, far too high. The methods' agreement is therefore also counted without it. A value “on a cluster” is a hybrid's on the slab, corrected to the named method on a cluster that is cut from it, and so isn't independent of that hybrid's."], "members": [{"member": "0, (*O)₃SiF, bond to *O (a back bond)", "r²SCAN+rVV10": 1.09, "CCSD(T) on a cluster": 1.31, "HSE06-D3(BJ)": 1.09, "rev-vdW-DF2": 1.09, "RPBE": 1.45, "ωB97M-V": 1.16}, {"member": "1, (*O)₂SiF₂, bond to *O (a back bond)", "r²SCAN+rVV10": 1.11, "CCSD(T) on a cluster": 1.4, "HSE06-D3(BJ)": 1.15, "rev-vdW-DF2": 1.11, "RPBE": 1.5, "ωB97M-V": 1.26}, {"member": "2, (*O)SiF₃, bond to *O (a back bond)", "r²SCAN+rVV10": 0.85, "CCSD(T) on a cluster": 1.11, "HSE06-D3(BJ)": 0.99, "rev-vdW-DF2": 0.9, "RPBE": 1.51, "ωB97M-V": 0.99}], "agreement": {"margin": 0.03, "all methods but CCSD(T) on a cluster and RPBE": {"on_each_member's_sign": {"agree": 3, "disagree": 0}, "on_each_pair's_order": {"agree": 2, "disagree": 0, "too_close_to_tell": 1}}, "all methods": {"on_each_member's_sign": {"agree": 3, "disagree": 0}, "on_each_pair's_order": {"agree": 0, "disagree": 1, "too_close_to_tell": 2}}, "HSE06-D3(BJ) against r²SCAN+rVV10": {"on_each_member's_sign": {"agree": 3, "disagree": 0}, "on_each_pair's_order": {"agree": 2, "disagree": 0, "too_close_to_tell": 1}, "mean_difference": 0.06, "mean_absolute_difference_as_percent_of_the_mean_size": 5.9, "mean_absolute_difference_in_changes_between_members_as_percent_of_their_mean_size": 53.8}, "rev-vdW-DF2 against r²SCAN+rVV10": {"on_each_member's_sign": {"agree": 3, "disagree": 0}, "on_each_pair's_order": {"agree": 2, "disagree": 0, "too_close_to_tell": 1}, "mean_difference": 0.0167, "mean_absolute_difference_as_percent_of_the_mean_size": 1.6, "mean_absolute_difference_in_changes_between_members_as_percent_of_their_mean_size": 19.2}, "ωB97M-V against r²SCAN+rVV10": {"on_each_member's_sign": {"agree": 3, "disagree": 0}, "on_each_pair's_order": {"agree": 2, "disagree": 0, "too_close_to_tell": 1}, "mean_difference": 0.12, "mean_absolute_difference_as_percent_of_the_mean_size": 11.8, "mean_absolute_difference_in_changes_between_members_as_percent_of_their_mean_size": 30.8}, "CCSD(T) on a cluster against r²SCAN+rVV10": {"on_each_member's_sign": {"agree": 3, "disagree": 0}, "on_each_pair's_order": {"agree": 2, "disagree": 0, "too_close_to_tell": 1}, "mean_difference": 0.257, "mean_absolute_difference_as_percent_of_the_mean_size": 25.2, "mean_absolute_difference_in_changes_between_members_as_percent_of_their_mean_size": 26.9}, "RPBE against r²SCAN+rVV10": {"on_each_member's_sign": {"agree": 3, "disagree": 0}, "on_each_pair's_order": {"agree": 0, "disagree": 1, "too_close_to_tell": 2}, "mean_difference": 0.47, "mean_absolute_difference_as_percent_of_the_mean_size": 46.2, "mean_absolute_difference_in_changes_between_members_as_percent_of_their_mean_size": 115.4}}}, {"quantity": "the adsorption energy, in eV", "methods_and_checks": ["Plane-wave PAW DFT on slabs in the DFT code, with no zero-point terms. A learned potential proposed the structures, r²SCAN+rVV10 converged them, and any other method is a single point on those. Where 17 saddles from the same search were set against experiments, mostly for small molecules on silicon and metals, r²SCAN+rVV10's energy from the gas was off by 0.38 eV on average (70% of their mean size), and too low in 16. Against seven measured activation energies of eliminations from silanes, halodisilanes and germanes in the gas, r²SCAN+rVV10 with zero-point terms was off by 0.18 eV on average (8%), and missed our mark on the changes between like reactions (0.28 eV off, or about 100% of their mean size). On those molecules ωB97M-V (7%) and CCSD(T) (5%) met our marks. The highest step of one atom's removal didn't predict the measured activation energies of eight whole etches of Si and SiO₂, and missed our mark. Three of those, all by halogens or their atoms, had a stage for which no path to a stable product was found, and the other five were off by 0.8 eV on average (about 80%). RPBE has no dispersion term, so can put a state that dispersion binds, as it does a large adsorbed molecule, far too high. The methods' agreement is therefore also counted without it. A value “on a cluster” is a hybrid's on the slab, corrected to the named method on a cluster that is cut from it, and so isn't independent of that hybrid's."], "members": [{"member": "0, (*O)₃SiF, bond to *O (a back bond)", "CCSD(T) on a cluster": -0.43, "rev-vdW-DF2": -0.46, "RPBE": -0.17, "ωB97M-V": -0.43}, {"member": "1, (*O)₂SiF₂, bond to *O (a back bond)", "r²SCAN+rVV10": -0.5, "CCSD(T) on a cluster": -0.44, "HSE06-D3(BJ)": -0.5, "rev-vdW-DF2": -0.48, "RPBE": -0.17, "ωB97M-V": -0.44}, {"member": "2, (*O)SiF₃, bond to *O (a back bond)", "CCSD(T) on a cluster": -0.43, "HSE06-D3(BJ)": -0.5, "rev-vdW-DF2": -0.46, "RPBE": -0.18, "ωB97M-V": -0.43}]}, {"quantity": "the reaction energy, in eV", "methods_and_checks": ["Plane-wave PAW DFT on slabs in the DFT code, with no zero-point terms. A learned potential proposed the structures, r²SCAN+rVV10 converged them, and any other method is a single point on those. Where 17 saddles from the same search were set against experiments, mostly for small molecules on silicon and metals, r²SCAN+rVV10's energy from the gas was off by 0.38 eV on average (70% of their mean size), and too low in 16. Against seven measured activation energies of eliminations from silanes, halodisilanes and germanes in the gas, r²SCAN+rVV10 with zero-point terms was off by 0.18 eV on average (8%), and missed our mark on the changes between like reactions (0.28 eV off, or about 100% of their mean size). On those molecules ωB97M-V (7%) and CCSD(T) (5%) met our marks. The highest step of one atom's removal didn't predict the measured activation energies of eight whole etches of Si and SiO₂, and missed our mark. Three of those, all by halogens or their atoms, had a stage for which no path to a stable product was found, and the other five were off by 0.8 eV on average (about 80%). RPBE has no dispersion term, so can put a state that dispersion binds, as it does a large adsorbed molecule, far too high. The methods' agreement is therefore also counted without it. A value “on a cluster” is a hybrid's on the slab, corrected to the named method on a cluster that is cut from it, and so isn't independent of that hybrid's."], "members": [{"member": "0, (*O)₃SiF, bond to *O (a back bond)", "note": "It's to the lowest product found, which is at another bond or site than the path. The path's own is +0.76 eV in r²SCAN+rVV10.", "r²SCAN+rVV10": 0.08, "CCSD(T) on a cluster": 0.21, "HSE06-D3(BJ)": 0.11, "rev-vdW-DF2": 0.13, "RPBE": 0.55, "ωB97M-V": 0.1}, {"member": "1, (*O)₂SiF₂, bond to *O (a back bond)", "note": "It's to the lowest product found, which is at another bond or site than the path. The path's own is +0.17 eV in r²SCAN+rVV10.", "r²SCAN+rVV10": 0.03, "CCSD(T) on a cluster": 0.14, "HSE06-D3(BJ)": 0.03, "rev-vdW-DF2": 0.04, "RPBE": 0.22, "ωB97M-V": 0.08}, {"member": "2, (*O)SiF₃, bond to *O (a back bond)", "note": "It's to the lowest product found. The path's own is +0.45 eV in r²SCAN+rVV10.", "r²SCAN+rVV10": 0.36, "HSE06-D3(BJ)": 0.37, "rev-vdW-DF2": 0.29, "RPBE": -0.06, "ωB97M-V": 0.42}]}]}